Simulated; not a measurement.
{"formula": "Ba4Te3Br2", "space_group": "C2/m", "property": "refractive index and optical absorption", "method": {"name": "r²SCAN+rVV10 by independent particles, moved to HSE06's gap, without excitons, local fields, phonons or spin–orbit coupling", "program": "dft", "known_error": "In our tests on 54 crystals with direct gaps over 1.2 eV, it missed the refractive index measured below the gap by 3% on average, while Abbe numbers were about a quarter too high, and absorption near the edge was often only half the measured."}, "notes": ["If p, d or f levels of Te form a band edge, spin–orbit coupling mixes them, which can shrink the spread between polarisations.", "The onsets share the error of HSE06's gap. In our tests on 150 semiconductors to which it gave 1 to 4 eV, HSE06 missed the measured gap by 0.3 eV on average, and was up to about 1 eV too narrow in ionic ones.", "Coordinates of k are in the reciprocal axes of the conventional cell.", "The remaining notes are on the crystal's structure and ground state.", "The gap in r²SCAN+rVV10 is typically 20 to 30% too narrow, by our tests.", "With spin–orbit coupling a gap in r²SCAN+rVV10 is usually too narrow, so it needn't be nearer the real one than the gap without."], "caution": "Some of these results are doubtful; see the notes after them.", "values": {"refractive_index_at_long_wavelengths": 2.06, "electronic_permittivity": 4.26, "refractive_index_at_589_nm": 2.19, "refractive_index_at_589_nm_by_polarisation": {"at 60° from c": 2.12, "at 24° from a": 2.22, "along b": 2.23}, "birefringence_at_long_wavelengths": 0.083, "birefringence_at_589_nm": 0.116, "abbe_number": 10, "onset_of_direct_absorption_at_1_per_μm_eV": 3.08, "onset_above_band_gap_eV": 0.21, "onset_of_direct_absorption_at_10_per_μm_eV": 3.51, "direct_absorption_at_589_nm_per_μm": 0, "efficiency_of_an_ideal_solar_cell_0.5_μm_thick_by_direct_absorption_percent": 3.4}, "structure": {"cell": {"a": 16.484, "b": 4.931, "c": 12.484, "beta": 125.37}, "sites": [["Ba", "4i", 0.231, 0, 0.3042], ["Ba", "4i", 0.4067, 0, 0.1045], ["Te", "2a", 0, 0, 0], ["Te", "4i", 0.1822, 0, 0.7934], ["Br", "4i", 0.3655, 0, 0.6254]], "relaxed_in": "r²SCAN+rVV10", "starting_structure": "a calculated one from the Alexandria database"}, "ground_state": {"method": "r²SCAN+rVV10", "program": "dft", "energy_above_hull_meV_per_atom": 90, "magnetic_order": "none"}, "notes_on_the_results": {"notes": ["Every transition is moved up by 0.45 eV, which makes the least direct gap 3.08 eV, as in HSE06. The band gap in HSE06 is 2.87 eV, and without phonons nothing is absorbed between the two.", "The transition across r²SCAN+rVV10's least direct gap, at the zone-boundary point k = (1, 0, 0), is allowed: its Kane energy 2|p|²/m is 1.60 eV, as a mean over polarisations.", "Some polarisation reaches 1 per μm at 3.08 eV, and at 3.55 eV all of them do, a spread of 0.47 eV. The first polarisation lies along b and the last at 51° from c, 90° apart.", "Up to 10 eV, the mean ε₂, smoothed by 0.1 eV, has a peak of 5.6 at 6.5 eV.", "Sunlight (AM1.5G) offers 2.6 mA/cm² above the band gap of 2.87 eV, of which a film 500 nm thick on a mirror, with no reflection at its front, absorbs 1.4 by direct transitions. With only the radiative loss of a perfect absorber with that gap, a film's efficiency would be 3.4%.", "Spin–orbit coupling, which is left out, narrows the least direct gap by 0.22 eV, and may move the onsets by as much."]}, "run_times": {"this_property": ["HSE06 single point with band energies (9 atoms, 24 k-points, bands at 1 k-point): 25 s on 16 vCPUs (Intel Xeon).", "r²SCAN+rVV10 single point with independent-particle optics (9 atoms, 48 k-points, 12-point k-mesh for the optics, 139 bands, k·p interpolation between the k-points): 30 s on 4 vCPUs (AMD EPYC).", "r²SCAN+rVV10 single point with independent-particle optics (9 atoms, 48 k-points, 1 k-point for the optics, 46 empty bands): 31 s on 4 vCPUs (AMD EPYC).", "Together these used 11 vCPU-minutes."]}}